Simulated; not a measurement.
{"formula": "NbFe4Al", "space_group": "F-43m", "property": "plasma frequency and Fermi velocity", "method": {"name": "r²SCAN", "program": "The DFT code and BoltzTraP2 26.3.1", "known_error": "In our tests on 28 metals, its plasma frequencies missed the measured ones by 13% in the median and were mostly too high, most of all in the magnets Fe and FeSn, at 1.7 and 2.6 times the measured."}, "notes": ["BoltzTraP2 interpolated the bands from 104 irreducible k-points. The sums over the Fermi surface are at 300 K, without spin–orbit coupling. The plasma frequency is Drude's, unscreened. All electrons are taken to have one mean free path λ, which isn't calculated. Correlations that make electrons heavier are left out.", "These are the figures of the magnetic order that is given, and can change much with that order.", "The remaining notes are on the crystal's structure and ground state.", "r²SCAN puts the magnetic metals Cr, Fe and Co too low in energy beside many of their compounds, so one that has been made can seem unstable, most of all where that element is among its competing phases.", "r²SCAN can give a metal moments that are too large, or that the real one lacks, and can choose the wrong order."], "values": {"plasma_frequency_eV": 3.1, "rms_fermi_velocity_1e5_m_per_s": 3.14, "resistivity_times_mean_free_path_1e-16_ohm_m2": 17.3, "spin_polarisation_of_current_percent": 8}, "structure": {"cell": {"a": 6.792}, "sites": [["Nb", "4a", 0, 0, 0], ["Fe", "16e", 0.6244, 0.6244, 0.6244], ["Al", "4c", 0.25, 0.25, 0.25]], "relaxed_in": "r²SCAN", "starting_structure": "a calculated one from the Alexandria database"}, "ground_state": {"method": "r²SCAN", "program": "dft", "energy_above_hull_meV_per_atom": 35, "magnetic_order": "ferrimagnetic"}, "notes_on_the_results": {"notes": ["The mean plasma frequency is 2.29 eV for the majority spin and 2.10 eV for the minority spin, which add in squares. In these sums the two spins have 0.28 and 0.21 states per eV and atom, with root-mean-square velocities of 3.05 and 3.26 × 10⁵ m/s. With one relaxation time, the current's spin polarisation is 8%, in favour of the majority spin."]}, "run_times": {"this_property": ["r²SCAN single point with band energies, 2 runs (6 atoms, 10×10×10 k-mesh, spin-polarised): 18 s (bands at 45 k-points) and 26 s (bands at 104 k-points) on 4 vCPUs (AMD EPYC).", "r²SCAN single point with band energies (6 atoms, 10×10×10 k-mesh, bands at 320 k-points, spin-polarised): 16 s on 16 vCPUs (AMD EPYC).", "BoltzTraP2, band interpolation and Boltzmann transport, 2 runs (6 atoms): 6 s (8 bands, 45 irreducible k-points) and 7 s (9 bands, 104 irreducible k-points) on 4 vCPUs (AMD EPYC).", "Together these used 8.1 vCPU-minutes."]}}